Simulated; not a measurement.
{"formula": "CrH2Cl6", "space_group": "C2/c", "property": "refractive index and optical absorption", "method": {"name": "r²SCAN+U+rVV10 by independent particles, moved to HSE06's gap, without excitons, local fields, phonons or spin–orbit coupling", "program": "dft", "known_error": "We have no test on magnets, and in our tests on 54 other crystals with direct gaps over 1.2 eV, it missed the refractive index measured below the gap by 3% on average."}, "notes": ["HSE06 can hold up moments and open a false gap in a compound that is really a metal, as many with one d electron or a mixed valence are.", "The onsets share the error of HSE06's gap. In our tests on 44 magnetic insulators of 3d metals, HSE06 missed the measured gap, mostly an edge of absorption, by 0.7 eV on average, and was usually too wide.", "Coordinates of k are in the reciprocal axes of the conventional cell.", "The remaining notes are on the crystal's structure and ground state.", "In our tests on five chlorides and bromides, the gap in r²SCAN with a U was up to 1.5 eV too narrow.", "r²SCAN+U+rVV10 can choose the wrong magnetic order, or give one to a crystal that really has none."], "caution": "Some of these results are doubtful; see the notes after them.", "structure": {"cell": {"a": 12.095, "b": 10.667, "c": 5.899, "beta": 96.5}, "sites": [["Cr", "4e", 0, 0.0936, 0.25], ["H", "8f", 0.1328, 0.4793, 0.4466], ["Cl", "8f", 0.1052, 0.0755, 0.6073], ["Cl", "8f", 0.1181, 0.2253, 0.1318], ["Cl", "8f", 0.1268, 0.4081, 0.6241]], "relaxed_in": "r²SCAN+U+rVV10 (U = 1 eV on Cr)", "starting_structure": "a calculated one from the Alexandria database"}, "values": {"refractive_index_at_long_wavelengths": 2.13, "electronic_permittivity": 4.57, "refractive_index_at_589_nm": 1.64, "refractive_index_at_589_nm_by_polarisation": {"at 13° from a": 0.73, "along b": 2.08, "at 20° from c": 2.1}, "birefringence_at_long_wavelengths": 0.297, "birefringence_at_589_nm": 1.371, "abbe_number": null, "onset_of_direct_absorption_at_1_per_μm_eV": 1.21, "onset_above_band_gap_eV": 0.1, "onset_of_direct_absorption_at_10_per_μm_eV": 1.62, "direct_absorption_at_589_nm_per_μm": 8.3, "efficiency_of_an_ideal_solar_cell_0.5_μm_thick_by_direct_absorption_percent": 29.8}, "ground_state": {"method": "r²SCAN+U+rVV10", "program": "dft", "energy_above_hull_meV_per_atom": 101, "magnetic_order": "ferromagnetic", "kind_of_order_is_decided_in_this_method": false}, "notes_on_the_results": {"notes": ["Every transition is moved up by 0.98 eV, which makes the least direct gap 1.15 eV, as in HSE06. The band gap in HSE06 is 1.11 eV, and without phonons nothing is absorbed between the two.", "The transition across r²SCAN+U+rVV10's least direct gap, at the zone-boundary point k = (1, 0, 0), is forbidden or nearly so: its Kane energy 2|p|²/m is under 0.01 eV. No transition at that point up to 3.0 eV higher has a mean Kane energy of 1 eV.", "Some polarisation reaches 1 per μm at 1.18 eV, and at 1.30 eV all of them do, a spread of 0.12 eV. The first polarisation lies at 39° from c and the last at 44° from a, 89° apart.", "Up to 8 eV, the mean ε₂, smoothed by 0.1 eV, has peaks of 3.2 at 1.7 eV, 1.6 at 2.5 eV, 0.65 at 3.2 eV and 3.6 at 5.4 eV.", "Light of 589 nm lies above the direct gap, so the index there is the real part of a complex one, which we haven't tested and which can change fast with the wavelength. The mean index doesn't rise from 656 nm to 486, where it is 2.28 and 1.85, so it has no Abbe number.", "The mean indices, the absorption, its onsets and the efficiency are from n and k averaged over the three principal polarisations, whose permittivities are the eigenvalues of the complex tensor. The electronic permittivity is the mean of those eigenvalues in the static limit, and so needn't be the mean index squared. At 589 nm the three polarisations have indices of 0.77, 2.08 and 2.08, and coefficients 4πk/λ of 15, 4.6 and 5.8 per μm. The principal polarisations aren't all linear here, so their indices differ from those of linear ones, which give the birefringence. The onsets that are given for single polarisations are for linear ones, which needn't be these. Where the polarisations differ much, a real film or powder can be far from their mean, depending on its grains' size and orientation. Strong transitions at lower photon energies push at least one polarisation's ε₁ near or below zero there. Local fields and those transitions' lifetimes would move and weaken that resonance, so the values at this wavelength are only rough.", "Sunlight (AM1.5G) offers 44.0 mA/cm² above the band gap of 1.11 eV, of which a film 500 nm thick on a mirror, with no reflection at its front, absorbs 39.7. With only the radiative loss of a perfect absorber with that gap, a film's efficiency would be 29.8%. That is as uncertain as the absorption near the edge.", "The shift exceeds the gap that it corrects, so the strength of the absorption near the edge is uncertain. Where that absorption is strong, the index is uncertain too, even at long wavelengths. In a magnet one shift for all transitions is crude, and those within an ion's own shell, which colour many such crystals, are missing. Local fields would lower the index and the absorption most for light polarised perpendicular to its chains.", "The remaining notes are on the crystal's structure and ground state.", "The magnetic order is undecided, since the lowest states are too close to rank with confidence.", "The gap depends on the order: in r²SCAN+U+rVV10 and on the same k-points, another state, with opposed spins and no net moment, has a gap that is 0.07 eV wider."]}, "run_times": {"this_property": ["HSE06 single point with band energies (18 atoms, 24 k-points, bands at 6 k-points, spin-polarised): 71 s on 16 vCPUs (Intel Xeon).", "r²SCAN+U+rVV10 single point with independent-particle optics (18 atoms, 128 k-points, 142 bands, k·p interpolation between the k-points, spin-polarised): 93 s on 16 vCPUs (Intel Xeon).", "r²SCAN+U+rVV10 single point with independent-particle optics (18 atoms, 128 k-points, 1 k-point for the optics, 33 empty bands, spin-polarised): 95 s on 16 vCPUs (Intel Xeon).", "Together these used 69 vCPU-minutes."]}}